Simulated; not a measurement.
{"formula": "CsNpV2O8", "space_group": "C2/m", "property": "Mössbauer parameters", "of": {"nucleus": "237Np"}, "method": {"name": "r²SCAN", "program": "dft", "known_error": "In our tests its isomer shifts missed 6 measured ones by 6 mm/s on average, of a range of 92."}, "notes": ["The parameters are for atoms at rest. They are calculated with harder PAW data than usual. Velocities are for the γ ray of 59.54 keV. They are calculated without the U, on the structure and in the magnetic order that r²SCAN+U gave. The coupling is eQVzz, for the ground level's tabulated quadrupole moment Q of +3886 mb (Stone, IAEA, INDC(NDS)-0833, 2021).", "The isomer shift is against NpAl₂, from the density at the nucleus by a straight line that is fitted to the measured shifts of 6 sites. So few sites, of which only one is in a metal, make the known error itself unsure. The one of Np(VI) was missed by 16 mm/s when it was left out of the fit. We haven't compared this nucleus's calculated couplings with measured ones.", "Spin–orbit coupling is left out, which can move the gradients at and beside Np. In our tests it moved some heavy elements' by next to nothing, and Bi's in Bi₂Se₃ by over half.", "The gradients are those of the magnetic state, whose order, uneven filling of the orbitals or slight distortion can give a site a gradient or an asymmetry that the structure's symmetry forbids.", "The remaining notes are on the crystal's structure and ground state.", "The ground state's moments on neptunium are the spins alone, without the orbital moments that spin–orbit coupling brings. The real moments on neptunium, and their order, may be quite different, or they may vanish.", "r²SCAN+U can choose the wrong magnetic order, or give one to a crystal that really has none."], "caution": "The crystal's structure or ground state is in some doubt; see the notes after the results.", "values": {"sites": {"Np": {"isomer_shift_mm_per_s": -39, "quadrupole_coupling_mm_per_s": null}}}, "structure": {"cell": {"a": 9.755, "b": 5.852, "c": 8.526, "beta": 92.45}, "sites": [["Cs", "2a", 0, 0, 0], ["Np", "2c", 0, 0, 0.5], ["V", "4i", 0.3518, 0, 0.7158], ["O", "4i", 0.1913, 0, 0.607], ["O", "4i", 0.3266, 0, 0.9016], ["O", "8j", 0.058, 0.2564, 0.3308]], "relaxed_in": "r²SCAN+U (U = 1 eV on Np and 1 eV on V)", "starting_structure": "a calculated one from the Alexandria database"}, "ground_state": {"method": "r²SCAN+U", "program": "dft", "energy_above_hull_meV_per_atom": 15, "magnetic_order": "ferromagnetic", "kind_of_order_is_decided_in_this_method": false}, "notes_on_the_results": {"notes": ["At Np the calculation gives a quadrupole coupling eQVzz of −14.68 mm/s, from Vzz = −7.50 at 76° to its shortest bond (to O) and η = 0.95, with Vzz in 10²¹ V/m².", "No quadrupole coupling is given as a value, since the f shell may be partly filled, and this calculation can't be relied on for which of its orbitals are filled.", "No hyperfine field is given, since at Np it usually comes mostly from the 5f electrons' orbital moment, which needs spin–orbit coupling.", "The remaining notes are on the crystal's structure and ground state.", "The magnetic order is undecided, since the lowest states are too close to rank with confidence.", "The electrons with a U may settle in several states, and this is the lowest that a search found in this cell."]}, "run_times": {"this_property": ["r²SCAN single point (12 atoms, 48 k-points, spin-polarised): 60 s on 4 vCPUs (Intel Xeon).", "r²SCAN single point (12 atoms, 180 k-points, spin-polarised): 15 s on 16 vCPUs (AMD EPYC).", "r²SCAN single point with electric field gradients (12 atoms, 180 k-points, spin-polarised, 800 eV cutoff): 37 s on 16 vCPUs (AMD EPYC).", "Together these used 18 vCPU-minutes."]}}